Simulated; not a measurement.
{"formula": "LaZnPO", "space_group": "P4/nmm", "property": "phonon spectrum", "method": {"name": "harmonic phonons by finite displacements in r²SCAN", "program": "The DFT code for the forces and phonopy 4.13 for the interpolation, with our own scripts for the force constants and sums", "known_error": "In our tests of r²SCAN on insulators without moments, the highest optical frequency at Γ, without any longitudinal shift, was typically 1.3% from the measured one (91 crystals) and the entropy at 298 K 1.2% (62), with nine in ten within about 6 and 4%, but one soft polar mode was 30% too low."}, "notes": ["The force constants are from frozen waves at 7 distinct wavevectors, on a superlattice that is at least 11 Å across.", "The LO–TO splitting is from Born charges and ε∞ found by perturbation theory with r²SCAN.", "The optical frequencies at Γ are without the shift of the longitudinal modes.", "The sums over the modes are given whether or not the crystal survives to each temperature, and leave out anharmonicity and thermal expansion.", "An instability between the calculated wavevectors could be missed, as could a weak one to a uniform strain.", "The Debye temperature is that of a Debye spectrum with the same mean frequency, and can lie far from the usual one, which rests on the sound waves.", "The dispersion's lines are in the reciprocal axes of the conventional cell, and run from Γ up to the wave that doubles the primitive cell. A point with * is interpolated, which is least sure for the lowest branches, and can make a real mode imaginary. At ζ = 0 the longitudinal modes have their shift for that direction."], "structure": {"origin_choice": 2, "cell": {"a": 4.028, "c": 8.94}, "sites": [["La", "2c", 0.25, 0.25, 0.3608], ["Zn", "2a", 0.75, 0.25, 0], ["P", "2c", 0.25, 0.25, 0.8388], ["O", "2b", 0.75, 0.25, 0.5]], "relaxed_in": "r²SCAN", "starting_structure": "a calculated one from the Materials Project"}, "values": {"has_imaginary_modes": false, "highest_frequency_cm-1": 547, "optical_frequencies_at_gamma_cm-1": [63, 63, 100, 114, 114, 126, 126, 128, 197, 198, 198, 235, 235, 268, 300, 300, 307, 307, 444, 444, 457], "highest_longitudinal_frequency_at_gamma_cm-1": 547, "frequencies_at_zone_boundary_cm-1": {"Z": [36, 36, 50, 50, 70, 86, 117, 117, 123, 123, 128, 199, 199, 202, 234, 234, 300, 300, 307, 307, 313, 444, 444, 547], "X": [87, 87, 95, 95, 101, 101, 105, 105, 140, 140, 186, 186, 218, 218, 262, 262, 291, 291, 334, 334, 380, 380, 470, 470], "R": [88, 88, 97, 97, 99, 99, 101, 101, 138, 138, 190, 190, 217, 217, 256, 256, 294, 294, 335, 335, 380, 380, 472, 472], "M": [93, 93, 106, 106, 119, 119, 125, 125, 161, 161, 206, 206, 247, 247, 274, 274, 280, 280, 288, 288, 293, 293, 536, 536], "A": [94, 94, 106, 106, 120, 120, 125, 125, 161, 161, 205, 205, 252, 252, 274, 274, 280, 280, 282, 282, 296, 296, 534, 534]}, "dispersion_cm-1": {"(ζ, 0, 0)": {"ζ = 0": [0, 0, 0, 63, 66, 100, 114, 114, 126, 126, 128, 197, 198, 235, 235, 242, 268, 300, 300, 307, 412, 444, 444, 457], "ζ = 1/8*": [26, 30, 53, 68, 74, 96, 114, 125, 126, 129, 135, 192, 201, 236, 238, 249, 269, 299, 301, 313, 420, 424, 440, 466], "ζ = 1/4*": [54, 57, 79, 85, 92, 96, 111, 122, 124, 143, 157, 187, 206, 235, 246, 259, 277, 297, 306, 329, 391, 427, 438, 475], "ζ = 3/8*": [77, 79, 90, 91, 92, 106, 112, 113, 131, 144, 178, 186, 211, 228, 255, 264, 286, 295, 316, 353, 359, 406, 456, 477], "ζ = 1/2": [87, 87, 95, 95, 101, 101, 105, 105, 140, 140, 186, 186, 218, 218, 262, 262, 291, 291, 334, 334, 380, 380, 470, 470]}, "(ζ, ζ, 0)": {"ζ = 0": [0, 0, 0, 63, 66, 100, 114, 114, 126, 126, 128, 197, 198, 235, 235, 242, 268, 300, 300, 307, 412, 444, 444, 457], "ζ = 1/8*": [35, 45, 70, 72, 83, 93, 124, 126, 127, 135, 135, 190, 209, 234, 246, 255, 271, 295, 297, 308, 413, 427, 437, 476], "ζ = 1/4*": [70, 80, 86, 89, 106, 116, 122, 127, 132, 150, 165, 190, 229, 231, 270, 270, 280, 287, 290, 306, 366, 377, 485, 504], "ζ = 3/8*": [89, 91, 99, 105, 113, 114, 120, 132, 152, 157, 194, 202, 240, 243, 274, 277, 281, 285, 286, 299, 314, 321, 523, 527], "ζ = 1/2": [93, 93, 106, 106, 119, 119, 125, 125, 161, 161, 206, 206, 247, 247, 274, 274, 280, 280, 288, 288, 293, 293, 536, 536]}, "(0, 0, ζ)": {"ζ = 0": [0, 0, 0, 63, 63, 114, 114, 119, 126, 126, 128, 197, 198, 198, 235, 235, 300, 300, 307, 307, 313, 444, 444, 547], "ζ = 1/8*": [11, 11, 20, 61, 61, 114, 114, 116, 125, 125, 128, 198, 198, 198, 235, 235, 300, 300, 307, 307, 313, 444, 444, 547], "ζ = 1/4*": [22, 22, 40, 58, 58, 107, 115, 115, 125, 125, 128, 199, 199, 200, 234, 234, 300, 300, 307, 307, 313, 444, 444, 547], "ζ = 3/8*": [32, 32, 53, 53, 58, 95, 117, 117, 124, 124, 128, 199, 199, 202, 234, 234, 300, 300, 307, 307, 313, 444, 444, 547], "ζ = 1/2": [36, 36, 50, 50, 70, 86, 117, 117, 123, 123, 128, 199, 199, 202, 234, 234, 300, 300, 307, 307, 313, 444, 444, 547]}}, "density_of_states": {"bin_width_cm-1": 40, "percent_of_modes": [1, 6, 22, 14, 7, 8, 9, 16, 4, 3, 2, 2, 4, 1]}, "mean_frequency_cm-1": 221, "mean_frequency_by_element_cm-1": {"La": 134, "Zn": 132, "P": 241, "O": 377}, "debye_temperature_of_the_mean_frequency_K": 424, "widest_gap_cm-1": 0, "zero_point_energy_meV_per_atom": 41.1, "vibrational_free_energy_meV_per_atom": {"50 K": 41, "100 K": 38, "200 K": 22, "298 K": -3, "600 K": -122, "1000 K": -338}, "vibrational_entropy_J_per_K_mol_atoms": {"50 K": 2.7, "100 K": 9.0, "200 K": 20.5, "298 K": 28.9, "600 K": 45.3, "1000 K": 57.8}, "isochoric_heat_capacity_J_per_K_mol_atoms": {"50 K": 5.8, "100 K": 12.9, "200 K": 19.8, "298 K": 22.3, "600 K": 24.2, "1000 K": 24.7}, "isochoric_specific_heat_at_298_K_J_per_g_K": 0.354, "mean_on_site_force_constant_N_per_m": {"La": 181, "Zn": 79, "P": 114, "O": 142}, "rms_displacement_along_one_axis_at_298_K_Å": {"La": 0.075, "Zn": 0.1, "P": 0.088, "O": 0.083}, "rms_displacement_along_one_axis_at_0_K_Å": {"La": 0.033, "Zn": 0.048, "P": 0.051, "O": 0.056}, "rms_displacement_by_axis_at_298_K_Å": {"La": {"c": 0.08, "perpendicular to c": 0.072}, "Zn": {"c": 0.107, "perpendicular to c": 0.096}, "P": {"c": 0.089, "perpendicular to c": 0.088}, "O": {"c": 0.095, "perpendicular to c": 0.077}}}, "ground_state": {"method": "r²SCAN", "program": "dft", "energy_above_hull_meV_per_atom": 0, "magnetic_order": "none"}, "notes_on_the_results": {"notes": ["The zone's boundary is listed only where a wave doubles the cell. The softest mode there has 90% of its kinetic energy on La, and moves the atoms mostly perpendicular to c.", "The spectrum has no gap wider than 6 cm⁻¹.", "The remaining notes are on the crystal's structure and ground state.", "At its size, the gap in r²SCAN is typically 20 to 40% too narrow, by our tests, and can be under half the real one."]}, "run_times": {"this_property": ["r²SCAN single point (8 atoms, 512 k-points): 22 s on 4 vCPUs (AMD EPYC).", "r²SCAN single point, 30 runs: from 18 s (8 atoms, 512 k-points) to 1.7 min (32 atoms, 128 k-points) on 16 vCPUs, summing to 22 min.", "r²SCAN DFPT permittivity and Born charges with their ground state (8 atoms, 144 k-points, 486-point k-mesh for the density and further k-points of its own for the field's response): 32 s on 16 vCPUs (AMD EPYC).", "phonopy, phonon spectrum and thermal properties from given force constants (8 atoms): 2 s on 4 vCPUs (AMD EPYC).", "phonopy, phonon density of states from given force constants (8 atoms): 2 s on 4 vCPUs (AMD EPYC).", "phonopy, phonon dispersion from given force constants (8 atoms): 2 s on 4 vCPUs (AMD EPYC).", "Together these used 6.1 vCPU-hours."]}}